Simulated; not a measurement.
{"formula": "Hf3Al3C", "space_group": "Fd-3m", "property": "plasma frequency and Fermi velocity", "method": {"name": "r²SCAN", "program": "The DFT code and BoltzTraP2 26.3.1", "known_error": "In our tests on 28 metals, its plasma frequencies missed the measured ones by 13% in the median and were mostly too high, most of all in the magnets Fe and FeSn, at 1.7 and 2.6 times the measured."}, "notes": ["BoltzTraP2 interpolated the bands from 2024 irreducible k-points. The sums over the Fermi surface are at 300 K, without spin–orbit coupling. The plasma frequency is Drude's, unscreened. All electrons are taken to have one mean free path λ, which isn't calculated. Correlations that make electrons heavier are left out."], "structure": {"origin_choice": 2, "cell": {"a": 12.241}, "sites": [["Hf", "48f", 0.4406, 0.125, 0.125], ["Al", "16c", 0, 0, 0], ["Al", "32e", 0.2105, 0.2105, 0.2105], ["C", "16d", 0.5, 0.5, 0.5]], "relaxed_in": "r²SCAN", "starting_structure": "a calculated one from the Alexandria database"}, "values": {"plasma_frequency_eV": 2.36, "rms_fermi_velocity_1e5_m_per_s": 2.28, "resistivity_times_mean_free_path_1e-16_ohm_m2": 22.4}, "ground_state": {"method": "r²SCAN", "program": "dft", "energy_above_hull_meV_per_atom": 84, "magnetic_order": "none"}, "notes_on_the_results": {"notes": ["On their own k-mesh, these sums have 0.67 states per eV and atom at the Fermi level."]}, "run_times": {"this_property": ["r²SCAN single point with band energies, 14 runs (28 atoms, 5×5×5 k-mesh): from 9 s (bands at 16 k-points) to 3.2 min (bands at 752 k-points) on 16 vCPUs (AMD EPYC), summing to 18 min.", "BoltzTraP2, band interpolation and Boltzmann transport, 7 runs (28 atoms): from 3 s (12 bands, 16 irreducible k-points) to 69 s (12 bands, 2,024 irreducible k-points) on 4 vCPUs (Intel Xeon), summing to 1.7 min.", "Together these used 4.9 vCPU-hours."]}}